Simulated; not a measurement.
{"formula": "TaNi2Ru", "space_group": "I4/mmm", "property": "electric field gradients and quadrupole couplings", "method": {"name": "r²SCAN", "program": "our DFT code", "known_error": "In our tests on 74 crystals, none a known magnet or with a U, 83 quadrupole couplings lay typically 10% from the measured ones, but small ones can be far off, and in four salts with nearly degenerate d orbitals Fe's Mössbauer splittings were mostly 1.6 to 3 times too large."}, "notes": ["The gradients are for atoms at rest. Vzz is the tensor's principal value of largest size. A coupling is the size of eQVzz/h, for the isotope's tabulated quadrupole moment Q (Stone, IAEA, INDC(NDS)-0833, 2021).", "Spin–orbit coupling is left out, which can move the gradients at and beside Ta. In our tests it moved some heavy elements' by next to nothing, and Bi's in Bi₂Se₃ by over half.", "The gradient at Ni is less sure than the known error says. In our repeats of gradients over 0.3 × 10²¹ V/m² that passed our other checks, our DFT code's and VASP's sizes differed by over a quarter at 17 of 48 sites of Ni and 12 of 44 of Ir, against 4% of all others.", "The gradients are those of the magnetic state, whose order, uneven filling of the orbitals or slight distortion can give a site a gradient or an asymmetry that the structure's symmetry forbids. Where it makes a site's atoms differ, the largest is given. An NQR line leaves out the hyperfine field of that order, which would split it.", "The remaining notes are on the crystal's structure and ground state.", "r²SCAN can give a metal moments that are too large, or that the real one lacks, and can choose the wrong order."], "caution": "Some of these results are doubtful; see the notes after them.", "structure": {"cell": {"a": 3.661, "c": 7.736}, "sites": [["Ta", "2a", 0, 0, 0], ["Ni", "4d", 0, 0.5, 0.25], ["Ru", "2b", 0, 0, 0.5]], "relaxed_in": "r²SCAN", "starting_structure": "a calculated one from the Alexandria database"}, "values": {"sites": {"Ta": {"Vzz_1e21_V_per_m2": -1.02, "asymmetry": 0.0, "isotope": "181Ta", "quadrupole_coupling_size_MHz": 78.0, "highest_NQR_line_MHz": 16.7}, "Ni": {"Vzz_1e21_V_per_m2": -2.99, "asymmetry": 0.0, "Vzz_axis": "along c", "isotope": "61Ni", "quadrupole_coupling_size_MHz": 11.7, "highest_NQR_line_MHz": 5.85}, "Ru": {"Vzz_1e21_V_per_m2": -12.7, "asymmetry": 0.0, "isotope": "101Ru", "quadrupole_coupling_size_MHz": 141, "highest_NQR_line_MHz": 42.3}}}, "ground_state": {"method": "r²SCAN", "program": "our DFT code", "energy_above_hull_meV_per_atom": 50, "magnetic_order": "ferromagnetic"}, "notes_on_the_results": {"notes": ["By Löwdin's projections, Ni's d orbitals hold 8.76 electrons, and dxy + dx²−y² − (dxz + dyz)/2 − dz² is −0.03, with z along the axis of Vzz. These counts move charge from anions to cations, so they compare only between sites with like neighbours, and to about 0.03 electron. A positive imbalance makes Vzz more positive, but uneven p orbitals, which aren't counted, often outweigh it.", "At Ta and Ru, a coarser mesh of k-points may change the gradient by up to a quarter, or by 0.04 × 10²¹ V/m² where it is small.", "The remaining notes are on the crystal's structure and ground state.", "The crystal lies 50 meV per atom above another structure of this formula, one from Alexandria in space group P4/mmm."]}, "run_times": {"this_property": ["Our DFT code, r²SCAN single point with electric field gradients, 2 runs (4 atoms, spin-polarised): 17 s (7,776 k-points) and 1.7 min (21,296 k-points) on 16 vCPUs.", "Our DFT code, r²SCAN single point (4 atoms, 3,888 k-points, spin-polarised): 1.8 min on 4 vCPUs (Intel Xeon).", "Together these used 39 vCPU-minutes."]}}